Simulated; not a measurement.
{"formula": "Sc8Fe2Zn", "space_group": "Imm2", "property": "plasma frequency and Fermi velocity", "method": {"name": "r²SCAN", "program": "The DFT code and BoltzTraP2 26.3.1", "known_error": "In our tests on 28 metals, its plasma frequencies missed the measured ones by 13% in the median and were mostly too high, most of all in the magnets Fe and FeSn, at 1.7 and 2.6 times the measured."}, "notes": ["BoltzTraP2 interpolated the bands from 234 irreducible k-points. The sums over the Fermi surface are at 300 K, without spin–orbit coupling. The plasma frequency is Drude's, unscreened. All electrons are taken to have one mean free path λ, which isn't calculated. Correlations that make electrons heavier are left out.", "These are the figures of the magnetic order that is given, and can change much with that order.", "The remaining notes are on the crystal's structure and ground state.", "r²SCAN puts the magnetic metals Cr, Fe and Co too low in energy beside many of their compounds, so one that has been made can seem unstable, most of all where that element is among its competing phases.", "r²SCAN can give a metal moments that are too large, or that the real one lacks, and can choose the wrong order."], "values": {"plasma_frequency_eV": 1.33, "rms_fermi_velocity_1e5_m_per_s": 1.48, "resistivity_times_mean_free_path_1e-16_ohm_m2": 43.1, "lowest_plasma_frequency_eV": 1.04, "highest_plasma_frequency_eV": 1.7, "resistivity_times_mean_free_path_along_best_axis_1e-16_ohm_m2": 26.5, "resistivity_times_mean_free_path_along_worst_axis_1e-16_ohm_m2": 66.1}, "structure": {"cell": {"a": 4.789, "b": 14.56, "c": 6.493}, "sites": [["Sc", "2a", 0, 0, 0], ["Sc", "2b", 0, 0.5, 0.2086], ["Sc", "4d", 0, 0.1607, 0.6242], ["Sc", "4d", 0, 0.2104, 0.0937], ["Sc", "4d", 0, 0.3881, 0.7813], ["Fe", "4d", 0, 0.3354, 0.3994], ["Zn", "2a", 0, 0, 0.4133]], "relaxed_in": "r²SCAN", "starting_structure": "a calculated one from the Alexandria database"}, "ground_state": {"method": "r²SCAN", "program": "dft", "energy_above_hull_meV_per_atom": 79, "magnetic_order": "antiferromagnetic"}, "notes_on_the_results": {"notes": ["The plasma frequency is 1.70 eV along a, 1.16 along b and 1.04 along c, with a root mean square of 1.33. On their own k-mesh, these sums have 0.64 states per eV and atom at the Fermi level.", "The resistivity times λ is 26.5 × 10⁻¹⁶ Ω m² along a, 59.7 along b and 66.1 along c, with a harmonic mean of 43.1."]}, "run_times": {"this_property": ["r²SCAN single point with band energies, 5 runs (22 atoms, 216 k-points, spin-polarised): from 76 s (bands at 42 k-points) to 6.6 min (bands at 320 k-points) on 16 vCPUs, summing to 18 min.", "BoltzTraP2, band interpolation and Boltzmann transport, 3 runs (22 atoms): from 4 s (28 bands, 42 irreducible k-points) to 6 s (30 bands, 234 irreducible k-points) on 4 vCPUs (AMD EPYC), summing to 15 s.", "Together these used 4.8 vCPU-hours."]}}